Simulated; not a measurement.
{"formula": "Pd4CuAl3", "space_group": "P4/mmm", "property": "Bader charges", "method": {"name": "r²SCAN, with Bader's analysis of the density", "program": "our DFT code", "known_error": "In our tests on over 100 crystals, our DFT code's and VASP's mean charges of an element differed by 0.01 e in the median, and by about 0.3 e at most, in perchlorates, where our DFT code's match a calculation with all the electrons."}, "notes": ["Sites are numbered by element in the order of the structure's list, and are given only where an element's atoms differ by 0.05 e or more.", "A Bader charge is not an oxidation state: in a salt it's usually smaller, and in an alloy it also counts how the atoms share the space.", "Our own script averages the atoms' charges, and gives any maximum of the density on a bond between two like atoms of a non-metal or metalloid to those atoms.", "Electrons between the atoms, as in an electride, count as an atom's unless the density has a maximum there."], "structure": {"cell": {"a": 3.039, "c": 12.047}, "sites": [["Pd", "2g", 0, 0, 0.1255], ["Pd", "2g", 0, 0, 0.3728], ["Cu", "1c", 0.5, 0.5, 0], ["Al", "1d", 0.5, 0.5, 0.5], ["Al", "2h", 0.5, 0.5, 0.2428]], "relaxed_in": "r²SCAN", "starting_structure": "a calculated one from the Alexandria database"}, "values": {"mean_charges_e": {"Pd": -1.45, "Cu": 0.16, "Al": 1.87}, "charges_of_unlike_sites_e": {"Pd1": -1.15, "Pd2": -1.74, "Al1": 1.82, "Al2": 1.9}, "mean_basin_volumes_Å3": {"Pd": 20.2, "Cu": 11.5, "Al": 6.3}}, "ground_state": {"method": "r²SCAN", "program": "our DFT code", "energy_above_hull_meV_per_atom": 31, "magnetic_order": "none"}, "run_times": {"this_property": ["Our DFT code, r²SCAN single point with Bader charges (8 atoms, 768 k-points): 25 s on 4 vCPUs (AMD EPYC)."]}}